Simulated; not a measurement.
{"formula": "Tl2GaAlS4", "space_group": "I-4", "property": "spin–orbit splittings at the band edges", "method": {"name": "r²SCAN with spin–orbit coupling", "program": "dft", "known_error": "In our tests on 11 semiconductors with no atom heavier than tellurium, r²SCAN's split-off energies were typically 5% under the measured ones (in Carrier and Wei, arXiv:cond-mat/0403409), while its gaps are usually too narrow, and its spin splittings have had only one test against measurement (Sakano et al., arXiv:1205.3005)."}, "notes": ["The bands, and so the gap, were made self-consistent with spin–orbit coupling, with no atom moved.", "Coordinates of k are in the reciprocal axes of the conventional cell.", "The remaining notes are on the crystal's structure and ground state.", "The gap in r²SCAN+rVV10 is typically 20 to 30% too narrow, by our tests.", "With spin–orbit coupling a gap in r²SCAN+rVV10 is usually too narrow, so it needn't be nearer the real one than the gap without."], "structure": {"cell": {"a": 6.937, "c": 8.154}, "sites": [["Tl", "2a", 0, 0, 0], ["Tl", "2c", 0, 0.5, 0.25], ["Ga", "2b", 0, 0, 0.5], ["Al", "2d", 0, 0.5, 0.75], ["S", "8g", 0.1511, 0.2505, 0.6277]], "relaxed_in": "r²SCAN+rVV10", "starting_structure": "a calculated one from the Alexandria database"}, "values": {"r²SCAN_gap_without_the_coupling_eV": 2.5, "r²SCAN_gap_with_the_coupling_eV": 2.08, "valence_top_at": "near k = (0, 0, 0.73)", "conduction_bottom_at": "near k = (0.54, 0, 0)", "valence_spin_splitting_meV": 0, "conduction_spin_splitting_meV": 550}, "ground_state": {"method": "r²SCAN+rVV10", "program": "dft", "energy_above_hull_meV_per_atom": 60, "magnetic_order": "none"}, "notes_on_the_results": {"notes": ["Without the coupling, neither edge is a threefold level that lies clear of the other bands, so no split-off energy is given.", "Spins at the valence edge: the band's two branches lie within 1 meV of each other. The edge is a valley away from the k-points at which time reversal makes them meet, so it has no linear coefficient. Of such points the band comes nearest to the edge at the zone-boundary point k = (0, 0, 1), 248 meV lower, near which its branches part by 2αk, with α of 0.06 eV Å across [0 0 1] and next to nothing along it.", "Spins at the conduction edge: the band's two branches lie 551 meV apart. The edge is a valley away from the k-points at which time reversal makes them meet, so it has no linear coefficient."]}, "run_times": {"this_property": ["r²SCAN single point, 2 runs (8 atoms): 8 s (4×4×4 k-mesh) and 11 s (192 k-points) on 4 vCPUs (Intel Xeon).", "r²SCAN single point with band energies, 4 runs (8 atoms, 4×4×4 k-mesh): from 10 s (bands at 15 k-points) to 14 s (bands at 40 k-points) on 4 vCPUs (Intel Xeon), summing to 50 s.", "r²SCAN+SOC single point with band energies (8 atoms, 4×4×4 k-mesh, with a search for the band edges over many further k-points): 42 s on 16 vCPUs (Intel Xeon).", "Together these used 16 vCPU-minutes."]}}